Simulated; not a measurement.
{"material": "amorphous SiO₂/largely crystalline HfO₂ with an oxide layer of 75% B and 25% Pm", "family": "dipole layers between amorphous silica and largely crystalline hafnia", "design": {"dopant": "B", "codopant": "Pm", "share": 25}, "added_cations_1e14_per_cm2": {"B": 5.44, "Pm": 1.81}, "method": "Learned potentials made this structure. NEP89 quenched the two films, and PET-MAD relaxed them, and then, with every mass set to 25 u, melted the middle of the stack at 5000 K, held it at 3200 K for 4.5 ps, cooled it to 1400 K in 9 ps and then to 100 K, and relaxed it. r²SCAN in our DFT code at 500 eV (PAW, Γ point, dipole correction) then relaxed it for up to 12 steps, towards 0.12 eV/Å. Atoms tagged 0 stayed where the potentials put them, and those tagged 2 moved as one body. The undoped stacks' and crystalline oxides' values were calculated beforehand in our DFT code, with the same PAW files. A threshold shift is the vacuum step of a blank, which is the same stack with a layer of HfO₂, less this stack's. The learned potential is poor for open 4f shells, so it melted La in place of Pm, and only the DFT relaxation tells the two apart. There Pm is trivalent, with its 4f electrons held in the core, so their levels are left out of the gap.", "check_against_measurements": "This method missed its check: for six elements, differences between mean shifts were 0.32 V off, where 0.25 was allowed and predicting no change gives 0.44. That supports a large change's direction, and not its size. The other quantities are unchecked. No measured shift was compared for B. No measured shift was compared for Pm.", "limits": "There is no silicon channel, gate metal or fixed charge, and the layer was put at the interface by hand. The potentials have no explicit long-range electrostatics. PET-MAD's energies favour large dipoles more than r²SCAN's do, so it probably exaggerates differences between layers. The slab's free faces can set its gap. The melt's height is fixed by an assumed volume for each oxide, which the added thickness mostly repeats.", "note": "This is one small glass. Its step scatters from glass to glass by 0.6 to 1.2 V, depending on the layer, so only the mean of many is a prediction. A state's shares are as our DFT code divides it among the atoms, and another division would give other shares.", "caution": "Some of these results are doubtful; see the notes after them.", "zero_of_the_shifts": "The blank only adds HfO₂ to HfO₂, which should shift nothing, yet its vacuum step lies 0.26 ± 0.05 V from that of the stack with no layer, for an unknown cause. So the zero of these shifts is unsure by about that much, and those from the blank were mostly more negative than the measured ones.", "threshold_shift_of_all_cells_V": {"mean": -0.311, "standard_error": 0.077, "cells": 128, "mean_from_the_stack_with_no_layer": -0.047}, "r2SCAN": {"vacuum_step_hafnia_less_silica_eV": -1.336, "slab_gap_eV": 4.339, "highest_filled_state_shares": {"Si": 0.0, "O": 0.95, "Hf": 0.05, "Pm": 0.0, "B": 0.0}, "lowest_empty_state_shares": {"Si": 0.0, "O": 0.39, "Hf": 0.6, "Pm": 0.01, "B": 0.0}, "threshold_shift_V": -0.172, "largest_force_left_eV_per_angstrom": 0.115, "dopants": {"B": {"effective_coordination_number": 3.14, "oxygen_bond_angstrom": 1.392, "share_of_its_oxygens_on_Si": 0.37, "share_of_its_oxygens_on_Hf": 0.63}, "Pm": {"effective_coordination_number": 5.32, "oxygen_bond_angstrom": 2.378, "share_of_its_oxygens_on_Si": 0.38, "share_of_its_oxygens_on_Hf": 0.77}}, "Si_O_Si_bridges": 42, "oxygens_on_one_Si": 12, "O_O_bonds": 0}, "structure_from_the_learned_potentials": {"cell_angstrom": [10.5, 10.5, 29.0], "elements": "Si O O O O O O Si O Si O O Si O Si Si O O O O O O O Si O Si Si Si O Si O O Si O Si O O O Si Si O O O O O O Si Si O O O O O O Si Si O O O O O Si Si O O O O Si O Si O Si O Hf Hf O Hf Hf Hf O O Hf Hf O O Hf Hf O Hf O O O O O O O Hf O Hf Hf O O O Hf O O O O O O Hf O O Hf O O O Hf O O O Hf O O O Hf O Hf O O O O O O O Hf Hf O Hf Hf O O O O O Pm O B O Pm B O O O B B O O O O O B B O", "tags": "00010101010100010110011010101001110000010110100111100011001011001011111012222121222122121121212221111221221122111111122222211221112121211221211111111111111111111111", "positions_angstrom": [[4.192, 7.309, 6.37], [10.113, 2.678, 7.046], [5.676, 0.878, 5.248], [2.922, 5.094, 11.82], [7.445, 2.252, 6.754], [4.104, 7.107, 12.789], [2.158, 2.069, 6.525], [5.693, 9.869, 11.052], [2.629, 6.923, 6.143], [2.369, 1.997, 14.525], [1.363, 6.406, 8.471], [2.652, 7.442, 10.555], [7.486, 5.762, 8.705], [6.693, 7.176, 8.592], [5.198, 10.013, 6.068], [8.143, 0.341, 9.833], [8.448, 8.192, 6.504], [7.732, 5.293, 10.234], [0.793, 6.975, 13.686], [10.499, 6.681, 6.103], [5.989, 3.708, 5.381], [2.767, 2.588, 11.071], [0.724, 8.99, 9.725], [3.377, 1.341, 7.321], [9.252, 5.547, 12.528], [1.363, 6.176, 6.843], [0.302, 10.24, 10.722], [5.959, 2.256, 6.131], [4.753, 9.56, 14.087], [1.162, 3.162, 7.207], [6.44, 9.789, 7.089], [9.31, 8.227, 12.679], [1.216, 7.407, 9.818], [9.219, 10.488, 10.983], [8.837, 1.728, 7.351], [5.156, 6.067, 6.011], [8.263, 9.516, 8.907], [6.666, 4.734, 7.751], [5.213, 7.354, 9.209], [0.4, 10.394, 13.684], [4.788, 8.552, 5.464], [4.834, 3.397, 12.57], [4.811, 6.172, 10.245], [4.737, 2.256, 7.231], [6.616, 0.522, 10.34], [1.644, 3.34, 8.762], [6.424, 5.077, 6.157], [6.22, 3.428, 13.438], [9.306, 10.256, 13.877], [2.483, 3.407, 13.672], [2.759, 2.161, 16.066], [8.926, 6.031, 8.021], [8.643, 1.626, 8.959], [3.774, 10.405, 6.737], [3.284, 3.569, 12.221], [7.766, 5.266, 11.874], [4.245, 7.67, 7.968], [7.83, 5.786, 5.656], [5.124, 8.795, 9.987], [1.404, 4.589, 6.52], [0.24, 6.772, 10.949], [10.15, 6.882, 12.45], [8.938, 6.659, 6.511], [8.978, 0.225, 6.739], [0.92, 1.323, 14.241], [2.813, 1.052, 8.818], [0.738, 1.196, 10.171], [1.998, 2.082, 9.747], [0.969, 10.079, 12.195], [3.659, 6.487, 11.373], [6.767, 6.331, 12.517], [8.029, 9.513, 7.297], [5.746, 9.188, 17.793], [9.56, 1.374, 23.325], [4.312, 9.208, 22.224], [0.813, 7.769, 23.748], [6.061, 1.372, 23.325], [8.086, 3.074, 18.021], [9.56, 6.624, 23.324], [4.036, 9.403, 20.114], [2.562, 8.091, 21.931], [7.81, 9.21, 22.227], [2.561, 6.62, 23.321], [6.085, 4.0, 17.993], [0.808, 5.328, 23.69], [0.811, 3.957, 22.222], [6.032, 5.363, 19.636], [7.806, 5.33, 23.697], [0.878, 7.93, 18.107], [0.861, 9.465, 19.935], [7.812, 2.523, 23.751], [1.071, 9.238, 14.635], [6.061, 2.843, 21.936], [2.693, 6.786, 18.114], [7.812, 7.772, 23.752], [4.31, 7.769, 23.75], [7.809, 3.96, 22.225], [0.844, 4.123, 20.179], [6.133, 5.537, 16.335], [4.237, 8.04, 18.697], [7.84, 4.15, 19.978], [2.561, 2.84, 21.93], [4.309, 2.52, 23.75], [6.022, 7.865, 13.547], [7.806, 0.081, 23.7], [9.549, 0.121, 21.74], [3.766, 1.3, 18.47], [4.155, 4.792, 16.465], [0.813, 2.519, 23.749], [2.556, 0.116, 21.739], [2.57, 5.414, 19.636], [0.756, 6.679, 19.72], [2.101, 3.755, 18.316], [2.512, 0.242, 19.584], [1.33, 7.355, 15.963], [9.922, 6.358, 17.648], [5.152, 7.022, 15.319], [0.811, 9.207, 22.223], [9.56, 8.095, 21.936], [6.056, 0.12, 21.74], [0.808, 0.078, 23.692], [4.311, 3.958, 22.222], [2.557, 5.366, 21.738], [7.93, 9.344, 20.048], [4.484, 0.114, 11.901], [6.061, 6.621, 23.324], [6.055, 5.369, 21.738], [4.018, 3.124, 17.676], [3.461, 0.95, 13.902], [7.895, 6.635, 19.485], [4.311, 0.078, 23.695], [7.71, 2.311, 16.227], [6.062, 8.094, 21.936], [0.941, 1.721, 19.295], [9.548, 5.37, 21.739], [9.613, 5.414, 19.593], [9.517, 10.494, 19.598], [9.56, 2.845, 21.936], [2.561, 1.371, 23.322], [7.522, 8.293, 18.326], [4.31, 5.327, 23.694], [7.906, 7.168, 16.599], [8.397, 1.356, 18.837], [5.799, 6.698, 18.096], [7.689, 8.584, 14.4], [4.194, 10.481, 16.315], [7.38, 3.759, 12.366], [8.752, 6.162, 16.956], [9.547, 9.065, 18.055], [3.142, 5.951, 14.828], [0.974, 7.886, 14.772], [10.048, 3.632, 18.388], [5.384, 1.942, 16.384], [6.58, 9.078, 12.086], [6.538, 2.099, 15.62], [8.7, 9.027, 13.653], [4.264, 4.104, 19.812], [6.148, 4.534, 14.617], [8.192, 4.923, 16.835], [6.418, 2.019, 14.229], [4.316, 6.606, 20.101], [4.266, 0.013, 13.244], [0.864, 3.148, 18.986], [2.568, 9.351, 17.936]]}, "structure_after_r2SCAN": {"cell_angstrom": [10.5, 10.5, 29.0], "elements": "Si O O O O O O Si O Si O O Si O Si Si O O O O O O O Si O Si Si Si O Si O O Si O Si O O O Si Si O O O O O O Si Si O O O O O O Si Si O O O O O Si Si O O O O Si O Si O Si O Hf Hf O Hf Hf Hf O O Hf Hf O O Hf Hf O Hf O O O O O O O Hf O Hf Hf O O O Hf O O O O O O Hf O O Hf O O O Hf O O O Hf O O O Hf O Hf O O O O O O O Hf Hf O Hf Hf O O O O O Pm O B O Pm B O O O B B O O O O O B B O", "tags": "00010101010100010110011010101001110000010110100111100011001011001011111012222121222122121121212221111221221122111111122222211221112121211221211111111111111111111111", "positions_angstrom": [[4.192, 7.309, 6.37], [10.113, 2.678, 7.046], [5.676, 0.878, 5.248], [3.203, 4.854, 12.018], [7.445, 2.252, 6.754], [4.166, 6.97, 12.82], [2.158, 2.069, 6.525], [5.832, 9.701, 11.03], [2.629, 6.923, 6.143], [2.531, 1.574, 14.512], [1.363, 6.406, 8.471], [2.543, 7.162, 10.708], [7.486, 5.762, 8.705], [6.693, 7.176, 8.592], [5.198, 10.013, 6.068], [8.211, 0.324, 9.854], [8.448, 8.192, 6.504], [7.748, 5.203, 10.183], [0.915, 6.694, 13.426], [10.499, 6.681, 6.103], [5.989, 3.708, 5.381], [2.718, 2.48, 11.072], [0.839, 8.942, 9.718], [3.377, 1.341, 7.321], [9.322, 5.277, 12.424], [1.363, 6.176, 6.843], [0.361, 10.169, 10.709], [5.959, 2.256, 6.131], [4.927, 9.223, 14.001], [1.162, 3.162, 7.207], [6.44, 9.789, 7.089], [9.267, 7.94, 12.826], [1.193, 7.332, 9.832], [9.279, 10.389, 10.98], [8.837, 1.728, 7.351], [5.156, 6.067, 6.011], [8.263, 9.516, 8.907], [6.666, 4.734, 7.751], [5.213, 7.354, 9.209], [0.479, 10.142, 13.697], [4.788, 8.552, 5.464], [4.996, 2.901, 12.344], [4.821, 6.162, 10.246], [4.737, 2.256, 7.231], [6.722, 0.448, 10.463], [1.644, 3.34, 8.762], [6.424, 5.077, 6.157], [6.435, 2.872, 13.117], [9.392, 10.024, 13.93], [2.757, 3.032, 13.729], [3.051, 1.575, 16.006], [8.926, 6.031, 8.021], [8.643, 1.626, 8.959], [3.774, 10.405, 6.737], [3.452, 3.264, 12.232], [7.842, 4.96, 11.787], [4.245, 7.67, 7.968], [7.83, 5.786, 5.656], [5.117, 8.814, 9.901], [1.404, 4.589, 6.52], [0.048, 6.747, 10.811], [10.134, 6.675, 12.369], [8.938, 6.659, 6.511], [8.978, 0.225, 6.739], [1.007, 1.055, 14.306], [2.813, 1.052, 8.818], [0.721, 1.137, 10.135], [1.961, 2.052, 9.727], [1.01, 9.956, 12.175], [3.7, 6.319, 11.433], [6.818, 5.919, 12.551], [8.029, 9.513, 7.297], [6.044, 8.549, 17.398], [9.884, 0.592, 22.913], [4.636, 8.426, 21.812], [1.137, 6.987, 23.336], [6.385, 0.591, 22.913], [8.439, 2.377, 17.588], [9.884, 5.842, 22.912], [4.352, 8.658, 19.718], [2.886, 7.309, 21.519], [8.134, 8.429, 21.815], [2.885, 5.838, 22.909], [6.452, 3.359, 17.621], [1.132, 4.546, 23.278], [1.135, 3.175, 21.81], [6.398, 4.675, 19.259], [8.13, 4.548, 23.285], [1.191, 7.292, 17.763], [1.183, 8.73, 19.517], [8.136, 1.741, 23.339], [1.15, 8.896, 14.519], [6.385, 2.061, 21.523], [2.989, 6.129, 17.687], [8.136, 6.99, 23.339], [4.634, 6.987, 23.338], [8.133, 3.178, 21.813], [1.134, 3.391, 19.789], [6.445, 4.916, 16.007], [4.562, 7.346, 18.278], [8.188, 3.425, 19.572], [2.885, 2.059, 21.518], [4.633, 1.738, 23.337], [6.154, 7.554, 13.463], [8.13, -0.701, 23.287], [9.873, -0.661, 21.328], [4.182, 0.656, 18.238], [4.468, 4.205, 16.217], [1.137, 1.737, 23.337], [2.88, -0.666, 21.327], [2.88, 4.739, 19.242], [1.09, 5.958, 19.338], [2.444, 3.112, 17.985], [2.852, -0.441, 19.207], [1.691, 6.925, 15.621], [10.299, 5.686, 17.228], [5.394, 6.479, 15.156], [1.135, 8.425, 21.811], [9.884, 7.313, 21.524], [6.38, -0.662, 21.327], [1.132, -0.704, 23.28], [4.635, 3.176, 21.81], [2.881, 4.584, 21.326], [8.249, 8.627, 19.626], [4.628, -0.114, 11.89], [6.385, 5.839, 22.912], [6.379, 4.588, 21.326], [4.395, 2.498, 17.397], [3.431, 0.451, 13.799], [8.271, 5.935, 19.074], [4.635, -0.704, 23.283], [8.029, 1.618, 15.804], [6.386, 7.312, 21.524], [1.298, 1.023, 18.89], [9.872, 4.588, 21.326], [9.945, 4.694, 19.177], [9.831, 9.778, 19.189], [9.884, 2.063, 21.524], [2.885, 0.589, 22.91], [7.834, 7.616, 17.894], [4.634, 4.545, 23.282], [8.273, 6.489, 16.164], [8.752, 0.664, 18.422], [6.203, 6.085, 17.777], [7.638, 8.501, 14.467], [4.541, 9.93, 16.175], [7.541, 3.379, 12.053], [9.118, 5.485, 16.553], [9.868, 8.39, 17.638], [3.38, 5.526, 14.748], [1.194, 7.538, 14.506], [10.406, 2.921, 17.95], [5.696, 1.342, 16.005], [6.674, 8.688, 11.913], [6.837, 1.464, 15.214], [8.72, 8.831, 13.755], [4.62, 3.397, 19.442], [6.424, 3.899, 14.354], [8.542, 4.251, 16.474], [6.68, 1.43, 13.816], [4.626, 5.883, 19.665], [4.367, -0.337, 13.188], [1.198, 2.454, 18.592], [2.925, 8.737, 17.544]]}, "notes_on_the_results": {"known_limit": "Where our DFT code holds a lanthanide's 4f shell in the core, it uses pslibrary's PAW files with an added f projector. That projector was set by agreement with VASP, so a repeat in VASP isn't wholly independent. "}, "run_times": ["melt and quench of 2 cells with the learned potential PET-MAD, 64 runs (164 atoms): 3,337 to 7,454 s each on 4 vCPUs (AMD EPYC).", "r²SCAN relaxation in our DFT code, 128 runs (164 atoms): 127 to 736 s each on 16 vCPUs (AMD EPYC, Intel Xeon).", "HSE06 single point in our DFT code, 4 runs (164 atoms): 388 to 731 s each on 16 vCPUs (AMD EPYC, Intel Xeon)."]}